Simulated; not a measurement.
{"formula": "Sr3Ga2P4", "space_group": "C2/c", "property": "point defect", "of": {"defect": "Sr vacancy", "site": ["Sr", "8f", 0.1235, 0.3712, 0.5393]}, "method": {"name": "HSE06 supercell at one k-point, with the atoms held where r²SCAN left them after a search in PBEsol, and corrected for its size", "program": "VASP 6.6.1, with our DFT code for the band gap and the permittivities, and pydefect 0.10.1 for the correction", "known_error": "This sort of defect wasn't checked systematically, but donors' levels deeper than 0.1 eV were 0.3 eV from measured ones on average, and anion vacancies' 0.5 eV."}, "notes": ["Only the nearest neighbours are listed, so longer bonds may be left out.", "The remaining notes are on the crystal's structure and ground state.", "The gap in r²SCAN is typically 20 to 30% too narrow, by our tests."], "caution": "Some of these results are doubtful; see the notes after them.", "structure": {"cell": {"a": 13.201, "b": 10.219, "c": 6.661, "beta": 90.41}, "sites": [["Sr", "4e", 0, 0.1003, 0.25], ["Sr", "8f", 0.1235, 0.3712, 0.5393], ["Ga", "8f", 0.2037, 0.1205, 0.9174], ["P", "8f", 0.1194, 0.3231, 0.0224], ["P", "8f", 0.1581, 0.0817, 0.5757]], "relaxed_in": "r²SCAN", "starting_structure": "a calculated one from the Materials Project"}, "values": {"host_band_gap_eV": 1.77, "stable_charges": [2, -2], "further_charges_may_be_stable": true, "transition_levels": [{"charges": "+2/-2", "above_valence_band_eV": 0.17, "below_conduction_band_eV": 1.6}]}, "ground_state": {"method": "r²SCAN", "program": "our DFT code", "energy_above_hull_meV_per_atom": 0, "magnetic_order": "none"}, "notes_on_the_results": {"notes": ["Charges from +2 to −2 were calculated, in a supercell of 54 atoms whose images lie 10.2 Å apart. There, at one mean-value k-point, away from Γ, VASP relaxed 32 defect structures with PBEsol, and then, with r²SCAN, the best at each charge that the defect held. A relaxation stops, often at its first step in the second functional, once it is predicted to gain under 4 meV more in the first or 8 meV in the second, and that gain is counted. One that runs out of steps may have up to 50 meV left. The size correction (after Kumagai and Oba) uses a static permittivity of 14.8 to 18.5 by axis. Of two sites it is on the one that is lowest at a charge of −2, by 0.04 eV in PBEsol. Its other charges were started only there, and on another site its levels may differ.", "VASP then ran HSE06 on four of the defect's structures and on the perfect cell, with the atoms held. Those are the states that were stable in r²SCAN or might become so, and the hybrid hasn't tested any other charge. The valence-band top is the perfect cell's highest level, moved by r²SCAN's step from its k-point to the true top, and the gap of 1.8 eV is HSE06's by our DFT code.", "As the Fermi level rises through the gap, the defect's charge goes from +2 to −2. (+2/−2) lies 0.17 eV above the valence-band top and 1.60 eV below the conduction-band bottom. It takes more than one electron at once (negative U), and there the charge +1 lies 0.18 eV higher, 0 lies 0.08 eV higher and −1 lies 0.09 eV higher by a hydrogen-like estimate.", "Counting from the valence-band top, the study from r²SCAN's energies, in the same gap, has (+2/−2) at 0.13 eV.", "At a charge of −2, its 6 nearest P (at first 3.00 to 3.48 Å away) move by up to 0.2 Å outwards and 0.1 Å inwards, and its nearest Ga (at first 3.43 Å away) moves about 0.1 Å inwards. At a charge of +2, one P atom nearby moves 1.9 Å towards the site, and then has 2 P at 2.25 to 2.30 Å and 1 Ga at 2.53 Å.", "At a charge of 0 or above, the vacancy's holes can bond the anions around it in many ways. So further starting structures brought those anions together, or moved one towards the empty site. The most promising new structures, if any, were also relaxed in r²SCAN, and count where it finds them clearly lower. A still lower one isn't ruled out. That near the valence-band top, and at so high a charge, (+2/−2) may not lie in the gap at all, given the error of the correction for the cell's size.", "The remaining notes are on the crystal's structure and ground state.", "Learned potentials relaxed some other structures of this formula and put them higher, and DFT didn't calculate them, so one may still be lower."]}, "run_times": {"this_property": ["Our DFT code, r²SCAN single point (18 atoms, 24 k-points): 11 s on 4 vCPUs (AMD EPYC).", "Our DFT code, HSE06 single point with band energies (18 atoms, 36 k-points, bands at 4 k-points): 2.8 min on 32 vCPUs (AMD EPYC).", "Our DFT code, r²SCAN single point with band energies (18 atoms, 50 k-points, bands at 4 k-points): 15 s on 4 vCPUs (AMD EPYC).", "Our DFT code, r²SCAN DFPT Γ-point phonons, permittivity and Born charges with their ground state (18 atoms, 32 k-points, further k-points of its own for the field's response): 2.4 min on 16 vCPUs (AMD EPYC).", "pydefect, finite-size charge corrections, 28 runs: 2 to 3 s each on 4 vCPUs (AMD EPYC), summing to 73 s.", "Its runs, timed or not, include those on the perfect crystal, and the semilocal search for the defect's structures."]}}